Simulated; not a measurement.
{"formula": "La2Zn4Ga3Ge", "space_group": "P-4m2", "property": "orbital make-up of the electronic states", "method": {"name": "r²SCAN, with Löwdin's projections of the states", "program": "our DFT code", "known_error": "In our tests on 61 crystals, our DFT code and VASP agreed within 0.05 eV on a centre and 1 point on a share nine times in ten, but another choice of orbitals often changes a share by 10 to 60% of itself, and typically moves a centre by 0.1 eV, or by 0.3 for an early metal's d and 0.7 for a metal's p."}, "notes": ["Our DFT code projects the states on free atoms' orbitals, made orthogonal by Löwdin's method, and our own script averages over energy, so counts and shares are approximate.", "A shell's centre is the mean energy of the middle 80% of its filled states, over all its element's atoms, and its marks are the means around their 10% and 90% points. Its count includes its share of the bonds, so a formally empty shell has one too.", "In our tests against measurement (in arXiv:1505.05245 and arXiv:2007.11150), r²SCAN put the d states of Zn and Cd 1.6 to 3.2 eV too high.", "Energies are from the Fermi level, and states are counted down to −12 eV, or −17 for La 5d, Zn 3d, Ga 4s, Ga 4p, Ge 4s and Ge 4p. A shell may have gaps between its marks, so its centre is a mean and needn't be a level. Weight in a distant band can pull a mark far out, and the centre too.", "Densities of states are of both spins, and are converged to about 5%, except beside narrow peaks and in dips. Those at the Fermi level are averaged over about 0.1 eV, so beside a steep edge they take in its tail.", "The rest of the states lies in shells that aren't named, such as most elements' outer s, or in no orbital, as between the atoms. Most metals' empty p shells aren't projected on, so their neighbours' counts and shares take in part of that weight.", "The d shell of La is wide enough to take in part of the neighbours' states, so its weight in the filled states and at the Fermi level can be too high.", "The f shell of La is empty in the free atom, so its count is mixed in from other states, and its weight in the filled states and at the Fermi level depends much on the projection."], "structure": {"cell": {"a": 4.334, "c": 10.423}, "sites": [["La", "2g", 0, 0.5, 0.2487], ["Zn", "1a", 0, 0, 0], ["Zn", "1b", 0.5, 0.5, 0], ["Zn", "2g", 0, 0.5, 0.6329], ["Ga", "1c", 0.5, 0.5, 0.5], ["Ga", "2g", 0, 0.5, 0.8689], ["Ge", "1d", 0, 0, 0.5]], "relaxed_in": "r²SCAN", "starting_structure": "a calculated one from the Alexandria database"}, "values": {"filled_shells": {"La 5d": {"electrons_per_atom": 2.4, "centre_eV": -2.45, "lower_mark_eV": -7.3, "upper_mark_eV": -0.5}, "La 4f": {"electrons_per_atom": 0.2, "centre_eV": -1.58, "lower_mark_eV": -5.2, "upper_mark_eV": -0.2}, "Zn 3d": {"electrons_per_atom": 9.9, "centre_eV": -7.63, "lower_mark_eV": -8.0, "upper_mark_eV": -7.2}, "Ga 4s": {"electrons_per_atom": 1.4, "centre_eV": -6.49, "lower_mark_eV": -8.9, "upper_mark_eV": -2.4}, "Ga 4p": {"electrons_per_atom": 2.8, "centre_eV": -2.62, "lower_mark_eV": -6.9, "upper_mark_eV": -0.7}, "Ge 4s": {"electrons_per_atom": 1.5, "centre_eV": -8.58, "lower_mark_eV": -10.8, "upper_mark_eV": -3.3}, "Ge 4p": {"electrons_per_atom": 3.1, "centre_eV": -3.28, "lower_mark_eV": -7.4, "upper_mark_eV": -0.9}}, "states_at_the_fermi_level_per_eV_per_atom": 0.31, "mean_states_per_eV_per_atom_in_ranges_from_the_fermi_level": {"−1.5 to 0 eV": 0.45, "−0.3 to 0 eV": 0.29, "0 to 0.3 eV": 0.23, "0 to 1.5 eV": 0.33}, "shares_at_the_fermi_level_percent": {"Ga 4p": 33, "La 5d": 32, "Ge 4p": 8, "La 4f": 7, "Ga 4s": 4, "Ge 4s": 3, "Zn 3d": 2, "the rest": 11}, "states_at_the_fermi_level_per_eV_per_atom_of_its_element": {"La 5d": 0.49, "La 4f": 0.11, "Zn 3d": 0.012, "Ga 4s": 0.036, "Ga 4p": 0.34, "Ge 4s": 0.085, "Ge 4p": 0.26}}, "ground_state": {"method": "r²SCAN", "program": "our DFT code", "energy_above_hull_meV_per_atom": 29, "magnetic_order": "none"}, "notes_on_the_results": {"notes": ["Within 1.5 eV of the Fermi level the density of states, per eV and atom and averaged over about 0.1 eV, is highest (0.79) at the upper end of that range. Within 1.5 eV of the Fermi level it is lowest (0.15) at +0.30 eV."]}, "run_times": {"this_property": ["Our DFT code, r²SCAN single point with density of states (10 atoms, 256 k-points, 1,575-point k-mesh for the density of states): 26 s on 16 vCPUs (AMD EPYC)."]}}